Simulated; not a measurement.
{"formula": "SrLaIr2Ga2", "space_group": "P-3m1", "property": "Bader charges", "method": {"name": "r²SCAN, with Bader's analysis of the density", "program": "our DFT code", "known_error": "In our tests on over 100 crystals, our DFT code's and VASP's mean charges of an element differed by 0.01 e in the median, and by about 0.3 e at most, in perchlorates, where our DFT code's match a calculation with all the electrons."}, "notes": ["A Bader charge is not an oxidation state: in a salt it's usually smaller, and in an alloy it also counts how the atoms share the space.", "Our own script averages the atoms' charges, and gives any maximum of the density on a bond between two like atoms of a non-metal or metalloid to those atoms.", "Electrons between the atoms, as in an electride, count as an atom's unless the density has a maximum there.", "The values leave out spin–orbit coupling."], "structure": {"cell": {"a": 4.285, "c": 8.677}, "sites": [["Sr", "1a", 0, 0, 0], ["La", "1b", 0, 0, 0.5], ["Ir", "2d", "1/3", "2/3", 0.2735], ["Ga", "2d", "1/3", "2/3", 0.7449]], "relaxed_in": "r²SCAN", "starting_structure": "a calculated one from the Alexandria database"}, "values": {"mean_charges_e": {"Sr": 1.4, "La": 1.55, "Ir": -1.56, "Ga": 0.09}, "mean_basin_volumes_Å3": {"Sr": 19.5, "La": 21.0, "Ir": 30.1, "Ga": 18.6}}, "ground_state": {"method": "r²SCAN", "program": "our DFT code", "energy_above_hull_meV_per_atom": 20, "magnetic_order": "none"}, "run_times": {"this_property": ["Our DFT code, r²SCAN single point with Bader charges (6 atoms, 882 k-points): 22 s on 4 vCPUs (AMD EPYC)."]}}